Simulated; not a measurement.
{"formula": "FeAsO4", "space_group": "P6_422", "property": "effective masses", "method": {"name": "r²SCAN+U without spin–orbit coupling or phonons, as the bare bands' conductivity masses, averaged over each edge's carriers at 300 K", "program": "The DFT code and BoltzTraP2 26.3.1"}, "notes": ["A carrier's mass is the harmonic mean over directions.", "The distance to the next band is the least at one k-point, among the states within 0.1 eV of the edge.", "The moments are held in their order, which a real crystal may have lost at 300 K. Another order, even of nearly the same energy, can halve or double a heavy mass.", "Values are capped at 50 mₑ. A heavier mass is only rough, and the interpolation's noise can make it far too light.", "These masses can depend strongly on the U, and with the same U two codes differed by a quarter in one of our tests. Real carriers in such a crystal may hop as small polarons, which are left out.", "The remaining notes are on the crystal's structure and ground state.", "A non-collinear magnetic order, of which none was calculated, may be lower.", "In our tests on oxides, the gap in r²SCAN with a U missed measured ones by 0.5 eV on average, and was about as often too wide as too narrow.", "r²SCAN+U can choose the wrong magnetic order, or give one to a crystal that really has none."], "caution": "Some of these results are doubtful; see the notes after them.", "structure": {"cell": {"a": 5.538, "c": 12.13}, "sites": [["Fe", "3c", 0.5, 0, 0], ["As", "3d", 0.5, 0, 0.5], ["O", "12k", 0.1925, 0.4131, 0.7543]], "relaxed_in": "r²SCAN+U (U = 2.5 eV on Fe)", "starting_structure": "a calculated one from the Open Quantum Materials Database"}, "values": {"electron_mass_mₑ": "over 50", "electron_masses_by_direction_mₑ": {"in the ab plane": 47, "along c": "over 50"}, "electron_density_of_states_mass_mₑ": 23, "effective_density_of_conduction_states_at_300_K_per_cm3": 2.7e+21, "distance_to_the_next_conduction_band_of_its_spin_eV": 0.0, "hole_mass_mₑ": 4.6, "hole_masses_by_direction_mₑ": {"in the ab plane": 4.1, "along c": 6.2}, "hole_density_of_states_mass_mₑ": 3.1, "effective_density_of_valence_states_at_300_K_per_cm3": 1.3e+20, "distance_to_the_next_valence_band_of_its_spin_eV": 0.0}, "ground_state": {"method": "r²SCAN+U", "program": "dft", "energy_above_hull_meV_per_atom": 71, "magnetic_order": "antiferromagnetic"}, "notes_on_the_results": {"notes": ["Electrons: 46.9 mₑ in the ab plane and over 450 along c, with a harmonic mean of 67. Their density-of-states mass, with all bands and valleys, is 22.6 mₑ. At the edge's own wavevector, the next band of its spin lies 0.06 eV higher. Among the states within 0.1 eV of the edge, that vertical distance falls to zero.", "HSE06 puts a band edge in another valley, so the masses may differ from these.", "The magnetic cell is twice as large as the crystal's primitive cell. That folds the bands, so the next band can be the same one, brought from another wavevector.", "The remaining notes are on the crystal's structure and ground state.", "The crystal lies 71 meV per atom above another structure of this formula, one from our own calculations in space group Pbcn.", "Another structure of this formula, a measured one (COD 1544550) in space group P2_1/c, lies 68 meV per atom below the crystal."], "on_the_method": {"known_error": "We have no test on magnets or on bands as narrow as its electrons' and holes', whose masses depend strongly on the functional and the U, and whose real carriers often hop as small polarons."}}, "run_times": {"this_property": ["r²SCAN+U single point with band energies, 6 runs (36 atoms, 98 k-points, spin-polarised): from 33 s (bands at 1 k-point) to 10 min (bands at 320 k-points) on 16 vCPUs, summing to 23 min.", "BoltzTraP2, band interpolation and Boltzmann transport (36 atoms, 42 bands, 59 irreducible k-points): 8 s on 4 vCPUs (AMD EPYC).", "Together these used 6.1 vCPU-hours."]}}